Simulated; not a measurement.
{"formula": "Y2In3PuTe6", "space_group": "C2/m", "property": "refractive index and optical absorption", "method": {"name": "r²SCAN+rVV10 by independent particles, moved to HSE06's gap, without excitons, local fields, phonons or spin–orbit coupling", "program": "dft", "known_error": "We have no test on magnets, and in our tests on 54 other crystals with direct gaps over 1.2 eV, it missed the refractive index measured below the gap by 3% on average."}, "notes": ["In a magnet one shift for all transitions is crude, and those within an ion's own shell, which colour many such crystals, are missing. With Pu, spin–orbit coupling could lower the edge by anything from almost nothing to about 1.2 eV, and no value from this spectrum is corrected for that. If p, d or f levels of Pu and Te form a band edge, spin–orbit coupling mixes them, which can brighten a weak or forbidden transition, though not one that parity forbids. r²SCAN+rVV10 misplaces the f levels of Pu, so the transitions from or to them are unreliable.", "Spin–orbit coupling, which is left out, splits a partly filled f shell, and may change the gap and this spectrum markedly.", "The onsets share the error of HSE06's gap. We have no test on such magnets, and in our tests on four magnetic dioxides of actinides HSE06 missed the measured gap by 0.3 eV on average.", "The remaining notes are on the crystal's structure and ground state.", "A partly filled 5f shell has several states in r²SCAN, and a calculation can end in one that is up to 0.1 eV per atom above the lowest, with another gap and another ranking of the magnetic orders.", "r²SCAN+rVV10 can choose the wrong magnetic order, or give one to a crystal that really has none."], "caution": "Some of these results are doubtful; see the notes after them.", "values": {"refractive_index_at_long_wavelengths": 3.55, "electronic_permittivity": 12.6, "refractive_index_at_589_nm": 3.76, "refractive_index_at_589_nm_by_polarisation": {"along b": 3.69, "at 7° from a": 3.66, "nearly perpendicular to the ab plane": 3.94}, "birefringence_at_long_wavelengths": 0.102, "birefringence_at_589_nm": 0.275, "abbe_number": null, "onset_of_direct_absorption_at_1_per_μm_eV": 0.72, "onset_above_band_gap_eV": 0.16, "onset_of_direct_absorption_at_10_per_μm_eV": 0.79, "direct_absorption_at_589_nm_per_μm": 9.1, "efficiency_of_an_ideal_solar_cell_0.5_μm_thick_by_direct_absorption_percent": 16.1}, "structure": {"cell": {"a": 7.661, "b": 13.212, "c": 8.368, "beta": 107.65}, "sites": [["Y", "4g", 0, 0.1669, 0], ["In", "2c", 0, 0, 0.5], ["In", "4h", 0, 0.3339, 0.5], ["Pu", "2b", 0, 0.5, 0], ["Te", "4i", 0.2347, 0, 0.2222], ["Te", "8j", 0.2443, 0.3307, 0.2238]], "relaxed_in": "r²SCAN+rVV10", "starting_structure": "a calculated one from the Alexandria database"}, "ground_state": {"method": "r²SCAN+rVV10", "program": "dft", "energy_above_hull_meV_per_atom": 32, "magnetic_order": "antiferromagnetic"}, "notes_on_the_results": {"notes": ["Every transition is moved up by 0.24 eV, which makes the least direct gap 0.57 eV, as in HSE06. That is also its band gap, to within 0.02 eV.", "The transition across r²SCAN+rVV10's least direct gap is weak: its Kane energy 2|p|²/m is 0.01 eV, as a mean over polarisations. The first transition at that point whose mean Kane energy is 1 eV or more lies 2.16 eV higher.", "The polarisations' onsets lie close together: their spread, from where one reaches 1 per μm to where all do, is 0.05 eV.", "Up to 8 eV, the mean ε₂, smoothed by 0.1 eV, has peaks of 7.3 at 0.9 eV, 18 at 3.4 eV and 3.1 at 7.6 eV.", "Light of 589 nm lies above the direct gap, so the index there is the real part of a complex one, which we haven't tested and which can change fast with the wavelength. The mean index rises by 0.4322 from 656 to 486 nm, for an Abbe number of 6.4, which doesn't count, since the crystal absorbs at or near those wavelengths.", "Sunlight (AM1.5G) offers 64.3 mA/cm² above the band gap of 0.56 eV, of which a film 500 nm thick on a mirror, with no reflection at its front, absorbs 59.7. With only the radiative loss of a perfect absorber with that gap, a film's efficiency would be 16.1%.", "The remaining notes are on the crystal's structure and ground state.", "The ground state's moments on plutonium are the spins alone, without the orbital moments that spin–orbit coupling brings. The real moments on plutonium, and their order, may be quite different, or they may vanish.", "The ground state's band edges weren't searched for again with spin–orbit coupling, so its gap with that may be too wide.", "In r²SCAN+rVV10, a gap as narrow as this crystal's is often half the real one, or less."]}, "run_times": {"this_property": ["HSE06 single point with band energies, 3 runs (24 atoms, 8 k-points, spin-polarised): from 19 min (bands at 4 k-points) to 27 min (bands at 5 k-points) on 32 vCPUs (Intel Xeon), summing to 67 min.", "PBEsol+U single point, 2 runs (24 atoms, 4 k-points, spin-polarised): 30 s to 6.9 min each on 4 vCPUs (Intel Xeon).", "PBEsol+U search for the lowest filling of the orbitals (24 atoms, 4 k-points, spin-polarised, light settings): 6.7 min on 4 vCPUs (Intel Xeon).", "r²SCAN+rVV10 single point with independent-particle optics, 2 runs (24 atoms, 144 k-points, spin-polarised): 8.2 min (1 k-point for the optics, 76 empty bands) and 3.3 h (182 empty bands, k·p interpolation between the k-points) on 16 vCPUs (Intel Xeon).", "Together these used 91 vCPU-hours."]}}